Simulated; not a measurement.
{"formula": "Si3N4", "space_group": "P6_3/m", "property": "point defect", "of": {"defect": "Y on Si's site"}, "method": {"name": "DD-RSH-CAM supercell at one k-point, with the atoms relaxed from where r²SCAN left them after a search in PBEsol, and corrected for its size", "program": "VASP 6.6.1, with our DFT code for the band gap and the permittivities, and pydefect 0.10.1 for the correction", "known_error": "This sort of defect wasn't checked systematically, but donors' levels deeper than 0.1 eV were 0.4 eV from measured ones on average, and anion vacancies' 0.2 eV; those tests had no relaxation in the hybrid. This method failed a later check on impurities of many sorts, though it would have passed without the cases in Ge. It missed 6 of 24 measured levels, and we allowed at most a fifth. With each missed one put at a band edge, it was off by 19% of the gap on average, and a guess of mid-gap by 28%. That leaves out 82 more, which it hadn't settled or hadn't been run for. Of the 17 in hosts other than Ge it missed 3, and was off by 14%, against that guess's 25%."}, "notes": ["The remaining notes are on the crystal's structure and ground state.", "The gap in r²SCAN is typically 20 to 30% too narrow, by our tests."], "caution": "Some of these results are doubtful; see the notes after them.", "structure": {"cell": {"a": 7.606, "c": 2.906}, "sites": [["Si", "6h", 0.1755, 0.4061, 0.25], ["N", "2c", "1/3", "2/3", 0.25], ["N", "6h", 0.3303, 0.2991, 0.25]], "relaxed_in": "r²SCAN", "starting_structure": "a measured one from the Crystallography Open Database"}, "values": {"host_band_gap_eV": 6.92, "stable_charges": null, "transition_levels": [{"charges": "+1/0", "above_valence_band_eV": null, "below_conduction_band_eV": null}, {"charges": "0/-1", "above_valence_band_eV": 1.39, "below_conduction_band_eV": 5.53}], "capture_of_a_carrier": {"charge_before": 0, "captures": "electron", "zero_phonon_line_eV": 5.53, "relaxation_energy_eV": 2.38, "mean_phonon_energy_meV": null, "huang_rhys_factor": null, "classical_barrier_to_nonradiative_capture_eV": null, "emission_peak_if_radiative_eV": 3.15, "emission_width_at_300_K_eV": 0.98}}, "ground_state": {"method": "r²SCAN", "program": "our DFT code", "energy_above_hull_meV_per_atom": 0, "magnetic_order": "none"}, "notes_on_the_results": {"notes": ["Charges from +3 to −1 were calculated, in a supercell of 84 atoms whose images lie 9.6 Å apart. There, at one mean-value k-point, away from Γ, VASP relaxed 32 defect structures with PBEsol, and then, with r²SCAN, the best at each charge that the defect held. A relaxation stops, often at its first step in the second functional, once it is predicted to gain under 4 meV more in the first or 8 meV in the second, and that gain is counted. One that runs out of steps may have up to 50 meV left. The size correction (after Kumagai and Oba) uses a static permittivity of 7.7.", "VASP then relaxed the perfect cell and five of the defect's structures in DD-RSH-CAM, on the same lattice. The perfect cell's atoms moved by up to 0.01 Å, which gained 0.00 eV, and the defect's structures were given the same moves beforehand. The valence-band top is the perfect cell's highest level, moved by r²SCAN's step from its k-point to the true top. The gap of 6.92 eV is DD-RSH-CAM's by our DFT code on r²SCAN's structure, plus the 0.01 eV by which relaxing widened it at the cell's k-point. DD-RSH-CAM's share of exact exchange falls from 100% at short range to 25% at long range, which is the inverse of the crystal's electronic permittivity, and is half way between at 0.3 Å.", "The study in r²SCAN has these doubts. At a charge of +2 the last hole lies on the host, is repelled by the defect, and is bound by less than the valence-band top moves from r²SCAN to HSE06, so that charge isn't counted. At a charge of +1, but for the move of the valence-band top to HSE06's, holes are bound hardly more deeply than in the perfect crystal, if at all, and may lie on the host. So that charge isn't counted. Whether a charge more positive than 0 is stable isn't known, since that turns on an energy that this method can't give. The hybrid started only from its structures, so a level beside a charge of +1 isn't settled here either.", "A charge of +2 isn't counted, since in r²SCAN the last carrier at +2 lies on the host, and is repelled by the defect.", "With r²SCAN, VASP also ran the states that are stable or nearly so in a larger supercell, of 168 atoms whose images lie 13.2 Å apart, but at a charge of +2, a carrier that was held in the first cell didn't stay localised there. So they all keep the first cell's energies, of which that state's is less sure than usual.", "As the Fermi level rises through the gap, the defect's charge seems to go from +2 to +1, then 0, then −1. (+2/+1) isn't settled, and came out 0.67 eV above the valence-band top and 6.25 eV below the conduction-band bottom. (+1/0) isn't settled, and came out 1.22 eV above the valence-band top and 5.70 eV below the conduction-band bottom. (0/−1) lies 1.39 eV above the valence-band top and 5.53 eV below the conduction-band bottom.", "Counting from the valence-band top, the study from r²SCAN's energies, in HSE06's gap of 5.8 eV, has (+2/+1) at 0.11 eV; (+1/0) at 0.62 eV; (0/−1) at 1.11 eV. That puts (+2/+1) 5.66 eV, (+1/0) 5.15 eV and (0/−1) 4.66 eV below HSE06's conduction-band bottom. Not all of that study's levels are settled.", "At a charge of −1, it has 4 N at 2.10 Å, where Si had 4 N at 1.73 Å. At a charge of 0, with one unpaired electron and 76% of the atoms' spin on one N, it has 4 N at 2.16 to 2.41 Å, where Si had 4 N at 1.73 Å (of which 1 N is now 3.90 Å away), and lies 2.1 Å off the site. At a charge of +1, with two unpaired electrons and 75% of the atoms' spin on one N, it has 4 N at 2.19 to 2.41 Å, where Si had 4 N at 1.73 Å (of which 1 N is now 4.06 Å away), and lies 2.1 Å off the site. At a charge of +2, with three unpaired electrons and 73% of the atoms' spin on two N, it has 4 N at 2.19 to 2.42 Å, where Si had 4 N at 1.73 Å (of which 1 N is now 4.21 Å away), and lies 2.2 Å off the site.", "The defect's own relaxation in DD-RSH-CAM gained 0.09 eV at +3, 0.27 eV at +2, 0.09 eV at +1, 0.03 eV at 0 and 0.02 eV at −1.", "At a charge of 0 the defect can capture an electron from the conduction-band bottom, which frees 5.53 eV. The atoms then rearrange, by 19.5 amu^½ Å in mass-weighted distance, and give 2.38 eV to phonons, so the emission peaks at 3.15 eV. Of that relaxation, 0.34 eV is the correction for the cell's size, mostly for the ions' polarisation beyond it. The motion and its forces are only those within the cell. An atom moves by 1.5 Å or more, so that distance is too long if a like site lies nearer. By the forces that set off that motion, the phonons' mean energy is 61 meV, and so the Huang–Rhys factor is 39. That makes the band 0.89 eV wide at half its height in the cold, and 0.98 eV at 300 K. The two states' parabolas cross 1.0 eV up, which is the classical barrier to capture without light. Any error in DD-RSH-CAM's gap passes into these energies. One pair of parabolas doesn't describe so long a move, so the phonons' energy, the Huang–Rhys factor and the barrier can't be trusted. This hybrid's light wasn't checked against measurement.", "Each charge's spin was chosen at a k-point that splits degenerate levels, and in PBEsol unless another came close there, so a higher one may be the true one. At a charge of 0, +1 and +2 it has moved so far that it is really an interstitial beside a vacancy. Only the nearest neighbours are listed, so longer bonds may be left out.", "This defect has no settled list of stable charges in HSE06 or DD-RSH-CAM, so the functionals aren't compared on those, or on whether it has donor or acceptor levels. The one level that can be compared is (0/−1): r²SCAN, HSE06 and DD-RSH-CAM put it 19%, 14% and 20% of the way up their gaps, and differ by 6% of the gap. Levels that aren't settled in HSE06 or DD-RSH-CAM are left out of this comparison, and the functionals may differ more on those. These results aren't independent: each hybrid starts from r²SCAN's structures and spins and tries no other charge, and r²SCAN takes HSE06's band edges.", "Across a series of dopants on Si's site in this crystal, r²SCAN, HSE06 and DD-RSH-CAM mostly agree on the trend of the levels that all three give as values. Among 17 dopants, 121 pairs of those levels have the same charges and lie at least 5% of the gap apart in some functional, and all three put 120 of these pairs in the same order. That leaves out any level that one of them doesn't settle, on which they may agree less. On whether a dopant can turn positive, negative, both or neither anywhere in the gap, they agree for 11 of the 12 whose stable charges all three give."]}, "run_times": {"this_property": ["Our DFT code, r²SCAN DFPT permittivity and Born charges with their ground state (14 atoms, 72 k-points, further k-points of its own for the field's response): 6 s on 16 vCPUs (Intel Xeon).", "Our DFT code, RPA@r²SCAN dielectric matrix at one q-point with its ground state (14 atoms, 3 k-points, 1,307 empty bands, 150 eV screening cutoff): 10 s on 16 vCPUs (AMD EPYC).", "Our DFT code, DD-RSH-CAM single point (14 atoms, 63 k-points): 14 s on 16 vCPUs (AMD EPYC).", "Our DFT code, DD-RSH-CAM's screened stand-in single point with band energies (14 atoms, 63 k-points, bands at 6 k-points): 41 s on 16 vCPUs (AMD EPYC).", "Our DFT code, r²SCAN single point (14 atoms, 72 k-points): 5 s on 4 vCPUs (AMD EPYC).", "Our DFT code, HSE06 single point with band energies (14 atoms, 63 k-points, bands at 6 k-points): 34 s on 16 vCPUs (AMD EPYC).", "Our DFT code, r²SCAN single point with band energies (14 atoms, 160 k-points, bands at 4 k-points): 6 s on 4 vCPUs (AMD EPYC).", "Our DFT code, r²SCAN DFPT Γ-point phonons, permittivity and Born charges with their ground state (14 atoms, 72 k-points, further k-points of its own for the field's response): 18 s on 16 vCPUs (AMD EPYC).", "pydefect, finite-size charge corrections, 41 runs: 2 to 3 s each on 4 vCPUs, summing to 85 s.", "Its runs, timed or not, include those on the perfect crystal, and the semilocal search for the defect's structures."]}}